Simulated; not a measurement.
{"formula": "LaCoAsO6", "space_group": "C2", "property": "refractive index and optical absorption", "method": {"name": "r²SCAN+U by independent particles, moved to HSE06's gap, without excitons, local fields, phonons or spin–orbit coupling", "program": "dft", "known_error": "We have no test on magnets, and in our tests on 54 other crystals with direct gaps over 1.2 eV, it missed the refractive index measured below the gap by 3% on average."}, "notes": ["In a magnet one shift for all transitions is crude, and those within an ion's own shell, which colour many such crystals, are missing. r²SCAN+U misplaces the f levels of La, so the transitions from or to them are unreliable.", "The onsets share the error of HSE06's gap. In our tests on 44 magnetic insulators of 3d metals, HSE06 missed the measured gap, mostly an edge of absorption, by 0.7 eV on average, and was usually too wide.", "Coordinates of k are in the reciprocal axes of the conventional cell.", "The remaining notes are on the crystal's structure and ground state.", "The crystal's structure is within 0.1 Å of space group P312.", "In our tests on oxides, the gap in r²SCAN with a U missed measured ones by 0.5 eV on average, and was about as often too wide as too narrow.", "r²SCAN+U can choose the wrong magnetic order, or give one to a crystal that really has none.", "With a U, an order of the d orbitals can distort a crystal far more than it really does."], "caution": "The crystal's structure or ground state is in some doubt; see the notes after the results.", "values": {"refractive_index_at_long_wavelengths": 2.19, "electronic_permittivity": 4.81, "refractive_index_at_589_nm": 2.31, "refractive_index_at_589_nm_by_polarisation": {"at 21° from c": 2.18, "at 22° from a": 2.35, "along b": 2.39}, "birefringence_at_long_wavelengths": 0.149, "birefringence_at_589_nm": 0.202, "abbe_number": 12, "onset_of_direct_absorption_at_1_per_μm_eV": 2.96, "onset_above_band_gap_eV": 0.08, "onset_of_direct_absorption_at_10_per_μm_eV": 3.57, "direct_absorption_at_589_nm_per_μm": 0, "efficiency_of_an_ideal_solar_cell_0.5_μm_thick_by_direct_absorption_percent": 5.0}, "structure": {"cell": {"a": 4.915, "b": 8.434, "c": 5.231, "beta": 90.72}, "sites": [["La", "2a", 0, 0, 0], ["Co", "2b", 0, 0.6678, 0.5], ["As", "2b", 0, 0.33, 0.5], ["O", "4c", 0.1194, 0.4938, 0.6985], ["O", "4c", 0.1853, 0.1887, 0.7001], ["O", "4c", 0.195, 0.8063, 0.6995]], "relaxed_in": "r²SCAN+U (U = 2.3 eV on Co)", "starting_structure": "a calculated one from the Alexandria database"}, "ground_state": {"method": "r²SCAN+U", "program": "dft", "energy_above_hull_meV_per_atom": 93, "magnetic_order": "ferromagnetic", "kind_of_order_is_decided_in_this_method": false}, "notes_on_the_results": {"notes": ["Every transition is moved up by 1.19 eV, which makes the least direct gap 2.87 eV, as in HSE06. That is also its band gap.", "The transition across r²SCAN+U's least direct gap, at the zone-boundary point k = (0, 1, 0), is weak: its Kane energy 2|p|²/m is 0.13 eV, as a mean over polarisations. No transition at that point up to 3.0 eV higher has a mean Kane energy of 1 eV.", "Some polarisation reaches 1 per μm at 2.89 eV, and at 3.14 eV all of them do, a spread of 0.25 eV. The first polarisation lies at 11° from a and the last at 15° from c, 85° apart.", "Up to 10 eV, the mean ε₂, smoothed, has peaks of 5.5 at 4.1 eV, 3.5 at 5.8 eV and 3.8 at 8.7 eV.", "Sunlight (AM1.5G) offers 2.6 mA/cm² above the band gap of 2.87 eV, of which a film 500 nm thick on a mirror, with no reflection at its front, absorbs 2.1. With only the radiative loss of a perfect absorber with that gap, a film's efficiency would be 5.0%.", "The remaining notes are on the crystal's structure and ground state.", "The crystal's relaxation began in space group P312 with 9 atoms in the primitive cell, and didn't keep that symmetry.", "The magnetic order is undecided, since the lowest states are too close to rank with confidence.", "The gap depends on the order: in r²SCAN+U and on the same k-points, another state, with opposed spins and no net moment, has a gap that is 0.12 eV wider."]}, "run_times": {"this_property": ["HSE06 single point with band energies (9 atoms, 63 k-points, bands at 7 k-points, spin-polarised): 49 s on 16 vCPUs (AMD EPYC).", "r²SCAN+U single point with independent-particle optics, 2 runs (9 atoms, 384 k-points, spin-polarised): 63 s (1 k-point for the optics, 30 empty bands) and 4.0 min (43 empty bands) on 16 vCPUs (AMD EPYC).", "Together these used 93 vCPU-minutes."]}}